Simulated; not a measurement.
{"series": "Ru(Me-amd)(CO)* → Ru(CO)* + Me-amd* (Me-amd is N,N'-dimethylacetamidinate, C4H9N2), on the clean faces of conductors", "what_changes": "the face", "about": "These values are gathered from the members' own records, and the series may have further members that aren't given here. A pair of members is compared in the methods that have both. The methods disagree on it if two put it in opposite orders, each by more than any stated margin, and it's otherwise too close to tell if one is within that margin. Signs are counted likewise. A percentage is null where the mean size is within the margin. Agreement between methods doesn't show that they're right.", "quantities": [{"quantity": "the reaction's energy, in eV", "methods_and_checks": ["Plane-wave PAW DFT. rev-vdW-DF2 made the structures and vibrations, from starts that learned potentials proposed, and r²SCAN+rVV10, optB88-vdW and RPBE are single points on those structures. optB88-vdW is close kin to rev-vdW-DF2, so their agreement shows little, and RPBE has no dispersion, so it binds large fragments too weakly. A star marks what is adsorbed. Each fragment is alone in its cell on a clean face, where a film that grows is crowded and rough. Energies are electronic, with no zero-point energy unless they say so. Against 9 binding energies of H, O and small molecules on Ru, Rh and Ir, derived from measurements, the mean absolute error was 0.33 eV (29% of the mean size) in rev-vdW-DF2, 0.49 (43%) in r²SCAN+rVV10, 0.33 (29%) in optB88-vdW and 0.29 (25%) in RPBE. In rev-vdW-DF2, all of them were too strong. RPBE's error is mostly that of NH₃ and two alkanes, which it binds too weakly or not at all. In rev-vdW-DF2, 7 differences between them of over 0.2 eV (0.61 on average) were 25% off, and 100% had the right sign. So rev-vdW-DF2 missed our pass mark (0.2 eV and 25%, with differences under 50% off and 85% right in sign). Trends between faces are barely tested. No measured case had a halogen, a precursor or a large ligand, or was on Mo or a compound. In all 26 whole reactions that were checked against tabulated enthalpies (of metal halides, carbonyls and RuO₄), all four methods put the way from the gaseous precursor to the film too far uphill, by a mean 1.6 to 1.9 eV a molecule (47% to 57% of the mean size). Their spread doesn't show this error, and how it's shared among the steps is unknown."], "members": [{"member": "CsCl-type RuSi(110)", "rev-vdW-DF2": 0.68, "r²SCAN+rVV10": 0.72, "optB88-vdW": 0.67, "RPBE": 0.41}, {"member": "Ru(0001)", "rev-vdW-DF2": 0.25, "r²SCAN+rVV10": 0.22, "optB88-vdW": 0.31, "RPBE": 0.23}, {"member": "Ru(10-11)", "rev-vdW-DF2": -0.22, "r²SCAN+rVV10": -0.22, "optB88-vdW": -0.24, "RPBE": -0.49}, {"member": "Ru(10-15)", "rev-vdW-DF2": -0.27, "r²SCAN+rVV10": -0.31, "optB88-vdW": -0.25, "RPBE": -0.34}, {"member": "RuAl(100)", "rev-vdW-DF2": 0.06, "r²SCAN+rVV10": 0.27, "optB88-vdW": 0.0, "RPBE": -0.52}, {"member": "RuAl(110)", "rev-vdW-DF2": 0.53, "r²SCAN+rVV10": 0.59, "optB88-vdW": 0.5, "RPBE": 0.25}], "agreement": {"margin": 0.05, "all methods but RPBE": {"on_each_member's_sign": {"agree": 5, "disagree": 0, "too_close_to_tell": 1}, "on_each_pair's_order": {"agree": 13, "disagree": 0, "too_close_to_tell": 2}}, "all methods": {"on_each_member's_sign": {"agree": 5, "disagree": 1}, "on_each_pair's_order": {"agree": 10, "disagree": 2, "too_close_to_tell": 3}}, "r²SCAN+rVV10 against rev-vdW-DF2": {"on_each_member's_sign": {"agree": 6, "disagree": 0}, "on_each_pair's_order": {"agree": 13, "disagree": 0, "too_close_to_tell": 2}, "mean_difference": 0.04, "mean_absolute_difference_as_percent_of_the_mean_size": 18.9, "mean_absolute_difference_in_changes_between_members_as_percent_of_their_mean_size": 21.7}, "optB88-vdW against rev-vdW-DF2": {"on_each_member's_sign": {"agree": 5, "disagree": 0, "too_close_to_tell": 1}, "on_each_pair's_order": {"agree": 14, "disagree": 0, "too_close_to_tell": 1}, "mean_difference": -0.00667, "mean_absolute_difference_as_percent_of_the_mean_size": 10.0, "mean_absolute_difference_in_changes_between_members_as_percent_of_their_mean_size": 10.6}, "RPBE against rev-vdW-DF2": {"on_each_member's_sign": {"agree": 5, "disagree": 1}, "on_each_pair's_order": {"agree": 11, "disagree": 1, "too_close_to_tell": 3}, "mean_difference": -0.248, "mean_absolute_difference_as_percent_of_the_mean_size": 74.1, "mean_absolute_difference_in_changes_between_members_as_percent_of_their_mean_size": 47.7}}}, {"quantity": "the barrier, as the rise from the reactants to the highest of them, the top and the products, in eV", "methods_and_checks": ["Plane-wave PAW DFT. rev-vdW-DF2 made the structures and vibrations, from starts that learned potentials proposed, and r²SCAN+rVV10, optB88-vdW and RPBE are single points on those structures. optB88-vdW is close kin to rev-vdW-DF2, so their agreement shows little, and RPBE has no dispersion, so it binds large fragments too weakly. A star marks what is adsorbed. Each fragment is alone in its cell on a clean face, where a film that grows is crowded and rough. Energies are electronic, with no zero-point energy unless they say so. Against 15 barriers of small molecules on Ru, Rh, Ir and NiAl, derived from measurements (three are those of functionals that match molecular beams, one of them RPBE), the mean absolute error was 0.41 eV (46% of the mean size) in rev-vdW-DF2, 0.50 (55%) in r²SCAN+rVV10, 0.35 (39%) in optB88-vdW and 0.16 (18%) in RPBE. On average rev-vdW-DF2 put the 7 from the gas 0.56 eV (77%) too low, the 5 splittings on the surface 0.29 eV (31%) too low and the 3 recombinations 0.28 eV (22%) too high. In rev-vdW-DF2, 29 differences between them of over 0.2 eV (0.87 on average) were 58% off, and 86% had the right sign. So rev-vdW-DF2 missed our pass mark (0.2 eV and 25%, with differences under 50% off and 85% right in sign). RPBE met it. Trends between faces are barely tested. No measured case had a halogen, a precursor or a large ligand, or was on Mo or a silicide. In all 26 whole reactions that were checked against tabulated enthalpies (of metal halides, carbonyls and RuO₄), all four methods put the way from the gaseous precursor to the film too far uphill, by a mean 1.6 to 1.9 eV a molecule (47% to 57% of the mean size). Their spread doesn't show this error, and how it's shared among the steps is unknown."], "members": [{"member": "CsCl-type RuSi(110)", "rev-vdW-DF2": 0.83, "r²SCAN+rVV10": 0.93, "optB88-vdW": 0.79, "RPBE": 0.76}, {"member": "Ru(0001)", "rev-vdW-DF2": 0.49, "r²SCAN+rVV10": 0.5, "optB88-vdW": 0.5, "RPBE": 0.44}, {"member": "Ru(10-11)", "rev-vdW-DF2": 0.49, "r²SCAN+rVV10": 0.52, "optB88-vdW": 0.38, "RPBE": 0.08}, {"member": "Ru(10-15)", "rev-vdW-DF2": 0.54, "r²SCAN+rVV10": 0.53, "optB88-vdW": 0.57, "RPBE": 0.61}, {"member": "RuAl(100)", "note": "The minimum just after the top lies 0.23 eV below the products apart, so the way back from there is that much higher.", "rev-vdW-DF2": 0.8, "r²SCAN+rVV10": 0.83, "optB88-vdW": 0.72, "RPBE": 0.55}, {"member": "RuAl(110)", "rev-vdW-DF2": 0.67, "r²SCAN+rVV10": 0.71, "optB88-vdW": 0.63, "RPBE": 0.62}], "agreement": {"margin": 0.05, "all methods but RPBE": {"on_each_member's_sign": {"agree": 6, "disagree": 0}, "on_each_pair's_order": {"agree": 11, "disagree": 0, "too_close_to_tell": 4}}, "all methods": {"on_each_member's_sign": {"agree": 6, "disagree": 0}, "on_each_pair's_order": {"agree": 8, "disagree": 2, "too_close_to_tell": 5}}, "r²SCAN+rVV10 against rev-vdW-DF2": {"on_each_member's_sign": {"agree": 6, "disagree": 0}, "on_each_pair's_order": {"agree": 11, "disagree": 0, "too_close_to_tell": 4}, "mean_difference": 0.0333, "mean_absolute_difference_as_percent_of_the_mean_size": 5.8, "mean_absolute_difference_in_changes_between_members_as_percent_of_their_mean_size": 23.2}, "optB88-vdW against rev-vdW-DF2": {"on_each_member's_sign": {"agree": 6, "disagree": 0}, "on_each_pair's_order": {"agree": 11, "disagree": 0, "too_close_to_tell": 4}, "mean_difference": -0.0383, "mean_absolute_difference_as_percent_of_the_mean_size": 8.1, "mean_absolute_difference_in_changes_between_members_as_percent_of_their_mean_size": 35.1}, "RPBE against rev-vdW-DF2": {"on_each_member's_sign": {"agree": 6, "disagree": 0}, "on_each_pair's_order": {"agree": 8, "disagree": 2, "too_close_to_tell": 5}, "mean_difference": -0.127, "mean_absolute_difference_as_percent_of_the_mean_size": 23.6, "mean_absolute_difference_in_changes_between_members_as_percent_of_their_mean_size": 109.4}}}]}